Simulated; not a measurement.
{"formula": "Sr3YRhO6", "space_group": "R-3c", "property": "band gap", "method": {"name": "HSE06, without phonons or spin–orbit coupling, but for the values that name the coupling", "program": "dft", "known_error": "In our tests on 13 compounds of Ru, Rh or Os without moments, to which it gave under 2.3 eV, HSE06's gap was always wider than the measured one, by 0.35 eV on average."}, "notes": ["If this gap lies between the filled and the empty d levels of Rh, excitations within that shell can absorb light far below it.", "HSE06's band edges were sought on its k-mesh, at points where the ground state's bands lie at or near their edges, and where its own levels pointed to a narrower gap. So a place that symmetry doesn't fix is usually taken from those bands, and is only rough.", "Coordinates of k are in the reciprocal axes of the conventional cell."], "values": {"band_gap_eV": 4.08, "gap_type": "indirect", "valence_top_at": "Γ", "conduction_bottom_at": "near k = (0.48, 0.05, 0.25)", "least_direct_gap_eV": 4.16, "least_direct_gap_at": "Γ", "band_gap_with_spin_orbit_eV": 4.07}, "structure": {"cell": {"a": 9.774, "c": 11.335}, "sites": [["Sr", "18e", 0.3694, 0, 0.25], ["Y", "6a", 0, 0, 0.25], ["Rh", "6b", 0, 0, 0], ["O", "36f", 0.0225, 0.179, 0.3877]], "relaxed_in": "r²SCAN", "starting_structure": "a calculated one from the Materials Project"}, "ground_state": {"method": "r²SCAN", "program": "dft", "energy_above_hull_meV_per_atom": 0, "band_gap_eV": 2.63, "magnetic_order": "none"}, "notes_on_the_results": {"notes": ["The gap with spin–orbit coupling is HSE06's, less the 0.01 eV that the coupling takes from the gap in r²SCAN on this structure."]}, "run_times": {"this_property": ["HSE06 single point with band energies (22 atoms, 32 k-points, bands at 1 k-point): 81 s on 16 vCPUs (Intel Xeon).", "r²SCAN+SOC single point with band energies (22 atoms, 32 k-points, with a search for the band edges): 5.8 min on 16 vCPUs (AMD EPYC).", "Together these used 1.9 vCPU-hours.", "Of these, the runs added for a study of the band edges with spin–orbit coupling used 93 vCPU-minutes."]}}